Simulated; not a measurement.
{"formula": "PtCu6Ag", "space_group": "P4/mmm", "property": "relaxed structure and formation energy", "method": {"name": "r²SCAN", "program": "dft", "known_error": "On alloys and other crystals with few anions or none in our tests, it missed measured formation enthalpies by 0.05 eV per atom and volumes by 1.5% on average. Its competing phases and elements may have used any of our builds. Put on one zero, their energies agreed within 0.13 meV per atom in nine of ten, but about one magnetic run in fifty ended in another state."}, "notes": ["A learned potential took the relaxation's first steps, and DFT finished it. No distortion of lower symmetry was looked for, except any that an order of spins or orbitals brings, so the crystal may be unstable against one.", "The values with spin–orbit coupling rest on a further run, with no atom moved. All the others leave it out.", "The hull is built from a list of measured and predicted phases of these elements, in the same method. Most of those were relaxed by a learned potential and then loosely by DFT, which in a few left the potential's cell as it was.", "In our tests the cohesive energies of 22 transition metals missed by 0.4 eV per atom on average, and a compound carries its elements' errors in proportion.", "The states at the Fermi level are averaged over about 0.1 eV.", "A label such as Cu1 counts that element's sites, in the structure's order.", "The formation energy is relative to fcc Pt, fcc Cu and fcc Ag.", "Our list of phases has no other structure of this formula, so none was compared."], "values": {"formation_energy_eV_per_atom": -0.041, "energy_above_hull_meV_per_atom": 45, "cohesive_energy_eV_per_atom": 4.03, "band_gap_eV": 0.0, "states_at_fermi_level_per_eV_per_atom": 0.24, "unenhanced_sommerfeld_coefficient_mJ_per_K2_per_mol_of_atoms": 0.56, "density_g_per_cm3": 11.18, "volume_Å3_per_atom": 12.71, "magnetic_order": "none", "formation_energy_with_spin_orbit_eV_per_atom": -0.037, "band_gap_with_spin_orbit_eV": 0.0, "states_at_fermi_level_with_spin_orbit_per_eV_per_atom": 0.24, "dimensions_of_bonding": 3, "is_polar": false, "nearest_neighbours_Å": {"Cu–Cu": 2.59, "Pt–Cu": 2.59, "Cu–Ag": 2.63}, "neighbours": {"Pt": "12 Cu (8 at 2.59 and 4 at 2.63 Å) [cuboctahedron]", "Cu1": "8 Cu at 2.59 Å and 4 Pt at 2.63 Å [cuboctahedron]", "Cu2": "4 Ag at 2.63 Å and 8 Cu at 2.64 Å [cuboctahedron]", "Cu3": "2 Pt at 2.59 Å, 8 Cu (2 at 2.59, 4 at 2.63 and 2 at 2.64 Å) and 2 Ag at 2.64 Å [cuboctahedron]", "Ag": "12 Cu (4 at 2.63 and 8 at 2.64 Å) [cuboctahedron]"}, "shortest_distances_of_other_pairs_Å": {"Pt–Ag": 3.68, "Pt–Pt": 3.72, "Ag–Ag": 3.72}, "lowest_mixture_of_other_formulas": [{"formula": "PtCu7", "space_group": "Fm-3m", "share_of_atoms": 0.75, "formation_energy_eV_per_atom": -0.088, "structure_is_from": "Alexandria"}, {"formula": "PtCu3", "space_group": "Pm-3m", "share_of_atoms": 0.125, "formation_energy_eV_per_atom": -0.158, "structure_is_from": "the Materials Project"}, {"formula": "Ag", "share_of_atoms": 0.125}], "energy_above_that_mixture_meV_per_atom": 45}, "structure": {"cell": {"a": 3.716, "c": 7.361}, "sites": [["Pt", "1a", 0, 0, 0], ["Cu", "1c", 0.5, 0.5, 0], ["Cu", "1d", 0.5, 0.5, 0.5], ["Cu", "4i", 0, 0.5, 0.2459], ["Ag", "1b", 0, 0, 0.5]], "relaxed_in": "r²SCAN", "before_relaxation": {"source": "a calculated one from the Alexandria database", "space_group": "P4/mmm", "cell": {"a": 3.767, "c": 7.436}, "sites": [["Pt", "1a", 0, 0, 0], ["Cu", "1c", 0.5, 0.5, 0], ["Cu", "1d", 0.5, 0.5, 0.5], ["Cu", "4i", 0, 0.5, 0.2453], ["Ag", "1b", 0, 0, 0.5]]}}, "notes_on_the_results": {"notes": ["No lower state came from starting with parallel spins."]}, "run_times": {"relaxation_and_ground_state": ["The learned potential PET-MAD, first guess at the structure, which DFT may not use (8 atoms): 10 s on 4 vCPUs (AMD EPYC).", "r²SCAN single point, 5 runs (8 atoms): from 9 s (294 k-points, light settings) to 15 s (968 k-points) on 4 vCPUs (AMD EPYC), summing to 53 s.", "r²SCAN relaxation (8 atoms, 384 k-points, 7 steps): 21 s on 4 vCPUs (AMD EPYC).", "r²SCAN relaxation (8 atoms, 968 k-points, 4 steps): 10 s on 16 vCPUs (AMD EPYC).", "r²SCAN single point with band energies (8 atoms, 432 k-points, bands at 205 k-points): 25 s on 4 vCPUs (AMD EPYC).", "r²SCAN single point with density of states (8 atoms, 216 k-points, 1,728-point k-mesh for the density of states): 20 s on 4 vCPUs (AMD EPYC).", "r²SCAN+SOC single point with density of states (8 atoms, 216 k-points, 1,728-point k-mesh for the density of states): 20 s on 16 vCPUs (AMD EPYC).", "Together these used 17 vCPU-minutes."]}}